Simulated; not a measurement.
{"material": "amorphous Al₅₀Hf₅₀ oxide", "nominal_atomic_percent": {"Al": 18.18, "Hf": 18.18, "O": 63.64}, "how_its_cells_were_made": "The learned potential PET-MAD-S 1.6 cooled 6 melts of about 99 atoms (starting temperature 4000 to 4500 K) at 88 to 98 K/ps, with its pressure corrected to DFT's, to 45% of their starting temperature, and then to 300 K in a few ps. VASP, in r²SCAN+rVV10 without spin, then relaxed each glass's atoms and volume at 0 K. Springs kept the hot anions from pairing. So fast a quench leaves more disorder than a real glass has, and the composition may really crystallise or unmix.", "cell": "Number 4 of 6. One cell's values scatter about the glass's.", "atoms_in_the_cell": {"Al": 18, "Hf": 18, "O": 63}, "structure": {"method": "A learned potential's quench, last relaxed in r²SCAN+rVV10 by our DFT code.", "cubic_cell_side_angstrom": 10.539, "positions_angstrom": {"Al": [[7.65, 9.52, 5.32], [10.24, 0.86, 6.3], [1.67, 2.79, 4.89], [6.01, 4.71, 10.32], [3.32, 5.85, 1.16], [0.18, 8.42, 5.35], [6.23, 4.03, 5.0], [6.07, 5.95, 2.33], [3.29, 3.99, 9.27], [0.75, 0.53, 3.64], [2.14, 5.11, 6.8], [5.16, 5.75, 7.42], [8.26, 7.33, 1.82], [7.82, 6.47, 8.57], [4.42, 2.21, 4.8], [10.13, 10.06, 1.47], [3.1, 7.88, 6.2], [3.3, 5.19, 3.86]], "Hf": [[3.7, 9.62, 0.33], [8.93, 4.3, 0.76], [5.44, 9.2, 7.87], [9.82, 4.23, 6.79], [0.53, 5.95, 9.82], [1.05, 9.19, 8.33], [8.81, 2.31, 3.8], [3.24, 2.31, 1.86], [6.15, 1.78, 9.76], [3.07, 0.97, 7.62], [5.38, 8.36, 3.79], [8.39, 9.7, 9.61], [0.68, 1.82, 9.63], [2.42, 8.22, 2.88], [8.0, 6.36, 5.13], [7.38, 1.7, 6.88], [0.25, 5.63, 3.26], [6.1, 0.55, 2.27]], "O": [[6.77, 9.94, 3.75], [10.26, 3.51, 9.96], [3.52, 4.21, 2.1], [2.05, 1.71, 3.41], [1.69, 4.29, 3.98], [2.32, 10.35, 9.53], [3.65, 4.84, 7.76], [7.18, 3.4, 0.21], [0.81, 7.59, 3.96], [5.11, 9.0, 9.81], [3.05, 1.83, 5.8], [4.73, 3.46, 10.04], [9.74, 0.69, 2.75], [1.32, 8.02, 6.68], [4.4, 3.96, 4.61], [4.58, 1.54, 3.23], [0.8, 7.85, 9.71], [2.21, 6.21, 2.59], [7.17, 2.09, 2.84], [10.09, 0.26, 10.4], [2.42, 2.57, 8.75], [8.62, 0.56, 5.47], [7.36, 8.19, 8.65], [8.55, 5.87, 7.08], [8.13, 3.39, 5.47], [8.98, 6.74, 3.28], [10.44, 5.74, 1.23], [3.47, 8.59, 4.61], [1.2, 9.77, 2.28], [4.58, 6.48, 3.33], [9.68, 9.54, 8.06], [6.48, 10.22, 6.5], [4.58, 7.42, 7.22], [6.87, 5.09, 3.7], [3.36, 9.51, 7.19], [6.22, 5.36, 6.13], [4.56, 1.05, 0.71], [7.57, 5.79, 1.14], [0.99, 0.7, 7.6], [3.04, 7.78, 0.93], [4.35, 9.49, 2.33], [2.44, 5.19, 10.26], [9.47, 2.22, 7.36], [6.61, 7.89, 5.29], [7.48, 0.58, 8.64], [9.92, 5.29, 5.11], [9.04, 5.8, 9.63], [6.64, 2.93, 8.19], [6.23, 5.69, 8.86], [5.08, 5.75, 0.86], [8.99, 8.29, 5.48], [4.87, 0.76, 8.41], [0.1, 1.97, 4.88], [7.12, 0.34, 0.53], [0.57, 10.12, 5.15], [2.85, 6.13, 5.56], [1.67, 1.95, 0.73], [0.75, 5.48, 7.87], [9.55, 3.77, 2.64], [9.01, 8.73, 1.02], [5.95, 2.29, 5.55], [6.61, 7.68, 2.35], [1.25, 3.65, 6.4]]}}, "density": {"method": "The volume that VASP's r²SCAN+rVV10 gave after the learned potential's quench.", "known_error": "It was 4% from the measured density (root mean square) in 45 oxide glasses and dense films.", "g_per_cm3": 6.68}, "thermal_conductivity": {"method": "Calculated by the harmonic theory of Allen and Feldman, in r²SCAN+rVV10 without spin, by our plane-wave PAW DFT code. That relaxed the cell's atoms again at its volume, to 0.003 eV/Å, and found its force constants by perturbation theory, at 500 eV and Γ. They were interpolated to 4×4×4 wavevectors, with the long-ranged forces of the Born charges. A mode's diffusivity sums its couplings to the others by the heat flux, and we gave that sum's delta function a Gaussian's standard deviation of 1.3 meV, which is four spacings of the lower half of the modes. The modes have Bose–Einstein statistics, and the structure is frozen at every temperature. Anharmonicity, the long free paths of sound waves, any electrons' heat and a film's interfaces are left out.", "known_error": "It usually reads low, and it failed its check on films. For about 55 bulk oxide glasses at room temperature, it gave a median 0.8 of the measured value, and 0.65 to 1.1 for eight in ten. About a quarter of those were measured as diffusivities, which we multiplied by our own heat capacities. For 19 oxide and nitride films the median was 0.8 too, but that range was 0.5 to 1.6, and it predicted the changes between one laboratory's films no better than assuming none. In–Zn and In–Ga–Zn oxides read 0.45 to 0.75, and no oxide of Hf or Zr could be checked. Other temperatures are nearly unchecked, and the cold values can be much lower still, as Si₃N₄'s was at 100 K.", "at_300_k_w_per_m_k": 0.917, "along_x_y_and_z_at_300_k_w_per_m_k": [0.928, 0.868, 0.954], "by_temperature_w_per_m_k": {"100 K": 0.385, "150 K": 0.571, "200 K": 0.719, "250 K": 0.832, "300 K": 0.917, "400 K": 1.03, "500 K": 1.09, "600 K": 1.13}}, "dielectric_response": {"method": "Perturbation theory in r²SCAN+rVV10 by our DFT code, on a shifted 2×2×2 mesh, with the ions' part from the harmonic modes at Γ. One soft mode can dominate that part in a cell.", "known_error": "These weren't themselves checked against measurements. In 356 oxide cells both constants were a median 2% above those of a method in VASP, whose static constant erred by about 25% against measured oxides. That one was 1.6 to 1.8 times too high for five of nine films with much La or Zr, and only 0.4 to 0.6 of the four highest measured constants, those of Nb₂O₅, SrTa₂O₆, LaLuO₃ and a bismuth borate.", "electronic_dielectric_constant": 3.61, "static_dielectric_constant": 13.8, "mean_born_charges_e": {"Al": 2.96, "Hf": 4.73, "O": -2.2}}, "run_times": ["r²SCAN+rVV10 relaxation, perturbation theory with a field and Allen–Feldman sums in our DFT code (99 atoms): 517 s on 16 vCPUs (AMD EPYC)."]}